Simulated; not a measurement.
{"material": "amorphous SiO₂/largely crystalline HfO₂ with an oxide layer of Ge, at 3.6×10¹⁴ cations/cm²", "family": "thinner and thicker dipole layers between amorphous silica and largely crystalline hafnia", "design": {"dopant": "Ge", "codopant": null, "share": 50, "cations": 4}, "added_cations_1e14_per_cm2": {"Ge": 3.63}, "method": "Learned potentials made this structure. NEP89 quenched the two films, and PET-MAD relaxed them, and then, with every mass set to 25 u, melted the middle of the stack at 5000 K, held it at 3200 K for 4.5 ps, cooled it to 1400 K in 9 ps and then to 100 K, and relaxed it. r²SCAN at 500 eV (PAW, Γ point, dipole correction) then relaxed it for up to 12 steps, towards 0.12 eV/Å. Atoms tagged 0 stayed where the potentials put them, and those tagged 2 moved as one body. The undoped stacks' and crystalline oxides' values were calculated beforehand in the DFT code, with the same PAW files. A threshold shift is the vacuum step of a blank, which is the same stack with a layer of HfO₂, less this stack's. The blank's layer has as many cations as this one. What HSE06 adds to the blank is taken from a blank with eight. No cell was tested for whether bonds still join the silica to the hafnia.", "check_against_measurements": "At this dose the method failed its check. With La, Al and Y, mean shifts from the blank were 0.165 V off, where predicting no shift gives 0.166, though the three came out in the measured order. From the stack with no layer, which wasn't the check's zero, they were 0.05 V off. The measured values were interpolated or scaled from other doses, and the other elements and quantities are unchecked at this one. No measured shift was compared for Ge.", "limits": "There is no silicon channel, gate metal or fixed charge, and the layer was put at the interface by hand. The potentials have no explicit long-range electrostatics. PET-MAD's energies favour large dipoles more than r²SCAN's do, so it probably exaggerates differences between layers. The slab's free faces can set its gap. The melt's height is fixed by an assumed volume for each oxide, which the added thickness mostly repeats.", "note": "This is one small glass. Its step scatters from glass to glass by 0.6 to 1.2 V, depending on the layer, so only the mean of many is a prediction. A state's shares are as the DFT code divides it among the atoms, and another division would give other shares.", "zero_of_the_shifts": "The blank only adds HfO₂ to HfO₂, which should shift nothing, yet its vacuum step lies 0.21 ± 0.05 V from that of the stack with no layer, for an unknown cause. So the zero of these shifts is unsure by about that much, and those from the blank were mostly more negative than the measured ones.", "threshold_shift_of_all_cells_V": {"mean": 0.013, "standard_error": 0.075, "cells": 125, "mean_from_the_stack_with_no_layer": 0.232}, "r2SCAN": {"vacuum_step_hafnia_less_silica_eV": -0.609, "slab_gap_eV": 3.963, "highest_filled_state_shares": {"O": 0.96, "Si": 0.0, "Hf": 0.04, "Ge": 0.0}, "lowest_empty_state_shares": {"O": 0.57, "Si": 0.08, "Hf": 0.18, "Ge": 0.17}, "threshold_shift_V": -0.813, "largest_force_left_eV_per_angstrom": 0.909, "dopants": {"Ge": {"effective_coordination_number": 4.08, "oxygen_bond_angstrom": 1.769, "share_of_its_oxygens_on_Si": 0.41, "share_of_its_oxygens_on_Hf": 0.59}}, "Si_O_Si_bridges": 41, "oxygens_on_one_Si": 14, "O_O_bonds": 0}, "HSE06_on_that_structure": {"vacuum_step_hafnia_less_silica_eV": -0.631, "slab_gap_eV": 5.031}, "structure_from_the_learned_potentials": {"cell_angstrom": [10.5, 10.5, 28.0], "elements": "O Si Si Si O O O Si O O O O O O O Si O O Si Si O O Si O O Si O O Si O Si O Si O Si O O O Si O O O O O Si Si O O O Si O O O O Si O O Si O O O O O Si O Si O Si Si Si O O O O Hf O O O Hf Hf O Hf O Hf Hf O O Hf O O O O Hf O O O O Hf Hf O O O Hf O O Hf O O O O Hf O Hf Hf O O Hf Hf Hf O O O O O O O O O Hf O O Hf Hf Hf Hf O O O O Hf O O O O O O Ge O O O O Ge O Ge Ge O", "tags": "000101011001010100111011011100010111100000010000100101010111101011000101121212111112222212121112122222221121222112121211212212111121221211222111111111111111", "positions_angstrom": [[7.743, 0.365, 5.634], [9.655, 6.299, 8.252], [7.18, 1.645, 6.509], [9.909, 7.134, 11.099], [1.966, 5.513, 5.836], [2.504, 3.926, 9.691], [10.245, 7.582, 7.467], [1.94, 8.839, 10.281], [1.76, 10.259, 11.014], [6.762, 8.245, 5.439], [7.498, 1.3, 8.087], [9.838, 0.242, 10.172], [8.402, 5.485, 7.602], [1.484, 0.754, 14.907], [0.429, 5.288, 8.174], [0.402, 4.68, 12.931], [3.124, 0.401, 6.86], [3.268, 7.054, 7.598], [9.997, 5.244, 15.48], [1.265, 3.637, 10.671], [8.5, 8.938, 14.584], [9.973, 4.476, 5.882], [4.564, 7.484, 11.124], [7.65, 4.621, 11.429], [5.882, 6.712, 7.427], [8.905, 3.616, 11.292], [8.846, 7.913, 12.054], [7.305, 10.286, 10.211], [1.796, 0.036, 7.73], [5.55, 1.588, 6.309], [4.544, 6.226, 8.185], [0.57, 8.024, 10.447], [3.195, 3.532, 8.277], [9.173, 6.586, 9.77], [8.2, 10.395, 13.972], [6.574, 0.032, 13.913], [8.248, 2.182, 10.943], [1.057, 1.199, 8.625], [6.973, 10.341, 8.636], [4.412, 6.795, 5.3], [4.245, 4.676, 7.802], [9.366, 8.758, 5.448], [4.045, 2.17, 8.385], [4.853, 6.292, 12.154], [7.913, 9.271, 6.028], [8.308, 4.665, 6.205], [7.144, 5.593, 5.401], [2.264, 9.379, 8.776], [1.714, 4.308, 12.078], [2.872, 6.86, 6.02], [5.365, 10.351, 8.278], [4.872, 6.761, 9.687], [7.734, 9.245, 7.677], [3.027, 7.93, 10.999], [6.051, 6.814, 5.815], [1.129, 2.1, 11.101], [7.751, 3.126, 6.179], [8.5, 0.592, 10.968], [10.457, 6.074, 12.202], [3.262, 5.03, 17.513], [8.977, 0.891, 15.018], [1.903, 3.441, 7.265], [9.667, 3.626, 12.74], [0.908, 4.65, 6.742], [10.182, 3.986, 10.289], [4.055, 8.148, 15.552], [0.64, 10.018, 6.759], [0.274, 8.526, 6.268], [4.538, 0.976, 7.427], [0.835, 0.823, 10.216], [1.712, 7.989, 5.63], [8.736, 0.143, 12.488], [3.835, 6.568, 15.21], [2.118, 5.836, 20.879], [9.523, 2.467, 18.63], [10.091, 2.341, 20.672], [6.101, 7.394, 19.029], [2.119, 9.336, 20.882], [4.404, 4.735, 15.701], [9.57, 9.576, 18.629], [4.058, 8.985, 14.145], [9.771, 6.06, 18.542], [0.691, 4.659, 14.5], [3.584, 9.335, 22.279], [6.249, 0.592, 21.177], [7.364, 2.343, 20.88], [4.836, 5.841, 20.695], [6.249, 7.59, 21.178], [5.808, 5.731, 16.94], [4.879, 0.589, 22.652], [8.705, 4.27, 15.495], [7.695, 4.092, 22.696], [7.052, 7.731, 17.356], [5.726, 4.134, 19.102], [0.728, 3.94, 19.02], [7.361, 9.342, 20.882], [2.84, 8.789, 16.447], [3.584, 2.335, 22.279], [8.841, 2.34, 22.26], [10.133, 7.59, 22.627], [7.693, 0.593, 22.695], [10.09, 5.839, 20.672], [3.583, 5.835, 22.277], [4.836, 9.341, 20.696], [1.04, 0.107, 19.023], [7.378, 4.268, 17.025], [2.436, 7.585, 22.696], [8.768, 0.747, 19.155], [2.436, 4.085, 22.695], [4.88, 7.587, 22.652], [1.004, 0.585, 21.16], [0.329, 5.3, 16.895], [2.14, 8.975, 18.275], [1.004, 4.085, 21.157], [5.765, 1.059, 18.733], [2.436, 0.585, 22.7], [3.367, 1.343, 14.801], [8.841, 5.839, 22.26], [1.872, 3.602, 17.383], [9.826, 6.716, 14.803], [10.135, 4.087, 22.628], [3.406, 7.648, 18.917], [10.132, 0.59, 22.628], [4.88, 4.089, 22.653], [0.718, 7.692, 18.862], [4.837, 2.342, 20.696], [5.545, 3.102, 16.851], [5.473, 8.365, 16.298], [6.534, 0.832, 16.923], [8.69, 7.773, 18.81], [2.119, 2.334, 20.881], [4.568, 6.108, 18.682], [1.004, 7.586, 21.157], [8.84, 9.34, 22.26], [6.332, 5.232, 12.799], [7.363, 5.841, 20.88], [8.329, 6.191, 17.037], [8.606, 4.295, 18.687], [7.694, 7.59, 22.694], [6.249, 4.091, 21.178], [10.089, 9.34, 20.672], [7.937, 2.278, 17.234], [0.022, 9.748, 16.823], [7.642, 9.694, 17.303], [5.359, 8.852, 11.672], [4.16, 0.889, 13.024], [4.882, 2.621, 18.641], [5.511, 4.124, 14.158], [0.268, 2.155, 16.97], [3.188, 2.434, 18.298], [2.983, 3.217, 15.513], [5.09, 9.908, 13.084], [7.206, 6.543, 13.91], [0.053, 0.713, 15.874], [8.668, 7.442, 13.748], [4.752, 0.708, 15.986]]}, "structure_after_r2SCAN": {"cell_angstrom": [10.5, 10.5, 28.0], "elements": "O Si Si Si O O O Si O O O O O O O Si O O Si Si O O Si O O Si O O Si O Si O Si O Si O O O Si O O O O O Si Si O O O Si O O O O Si O O Si O O O O O Si O Si O Si Si Si O O O O Hf O O O Hf Hf O Hf O Hf Hf O O Hf O O O O Hf O O O O Hf Hf O O O Hf O O Hf O O O O Hf O Hf Hf O O Hf Hf Hf O O O O O O O O O Hf O O Hf Hf Hf Hf O O O O Hf O O O O O O Ge O O O O Ge O Ge Ge O", "tags": "000101011001010100111011011100010111100000010000100101010111101011000101121212111112222212121112122222221121222112121211212212111121221211222111111111111111", "positions_angstrom": [[7.743, 0.365, 5.634], [9.655, 6.299, 8.252], [7.18, 1.645, 6.509], [9.857, 7.2, 11.046], [1.966, 5.513, 5.836], [2.508, 3.959, 9.695], [10.245, 7.582, 7.467], [1.912, 8.807, 10.261], [1.712, 10.223, 11.008], [6.762, 8.245, 5.439], [7.498, 1.3, 8.087], [9.804, 0.359, 10.296], [8.402, 5.485, 7.602], [0.976, 0.954, 14.895], [0.429, 5.288, 8.174], [0.264, 4.73, 12.913], [3.124, 0.401, 6.86], [3.268, 7.054, 7.598], [9.571, 5.561, 15.274], [1.266, 3.686, 10.691], [8.467, 9.306, 14.459], [9.973, 4.476, 5.882], [4.49, 7.442, 11.162], [7.647, 4.73, 11.566], [5.882, 6.712, 7.427], [8.862, 3.701, 11.251], [8.949, 8.197, 11.936], [7.274, 10.325, 10.202], [1.796, 0.036, 7.73], [5.55, 1.588, 6.309], [4.544, 6.226, 8.185], [0.55, 7.977, 10.325], [3.195, 3.532, 8.277], [9.105, 6.609, 9.741], [7.802, 10.663, 13.926], [6.193, 0.002, 13.888], [8.155, 2.36, 10.698], [1.057, 1.199, 8.625], [6.973, 10.341, 8.636], [4.412, 6.795, 5.3], [4.245, 4.676, 7.802], [9.366, 8.758, 5.448], [4.045, 2.17, 8.385], [4.895, 6.259, 12.191], [7.913, 9.271, 6.028], [8.308, 4.665, 6.205], [7.144, 5.593, 5.401], [2.264, 9.379, 8.776], [1.635, 4.399, 12.117], [2.872, 6.86, 6.02], [5.365, 10.351, 8.278], [4.84, 6.757, 9.702], [7.734, 9.245, 7.677], [2.93, 7.816, 10.983], [6.051, 6.814, 5.815], [1.204, 2.135, 11.085], [7.751, 3.126, 6.179], [8.39, 0.775, 10.914], [10.263, 6.096, 12.167], [2.532, 5.258, 17.285], [8.453, 1.224, 14.976], [1.903, 3.441, 7.265], [9.653, 3.558, 12.673], [0.908, 4.65, 6.742], [10.188, 4.036, 10.284], [3.301, 8.362, 15.415], [0.64, 10.018, 6.759], [0.274, 8.526, 6.268], [4.538, 0.976, 7.427], [0.83, 0.851, 10.236], [1.712, 7.989, 5.63], [8.35, 0.536, 12.478], [3.119, 6.784, 15.005], [1.179, 6.151, 20.766], [8.754, 2.808, 18.443], [9.152, 2.656, 20.559], [5.202, 7.732, 18.919], [1.18, 9.651, 20.769], [3.737, 4.985, 15.616], [8.721, 9.833, 18.494], [3.4, 9.3, 14.052], [8.932, 6.333, 18.385], [0.351, 4.826, 14.511], [2.646, 9.65, 22.166], [5.31, 0.907, 21.064], [6.426, 2.658, 20.767], [3.898, 6.156, 20.582], [5.31, 7.905, 21.065], [5.084, 6.002, 16.91], [3.941, 0.904, 22.539], [8.158, 4.797, 14.95], [6.756, 4.407, 22.583], [6.243, 7.932, 17.256], [4.704, 4.472, 19.067], [-0.033, 4.18, 18.872], [6.423, 9.656, 20.769], [2.103, 9.016, 16.312], [2.646, 2.65, 22.166], [7.903, 2.655, 22.147], [9.195, 7.905, 22.514], [6.754, 0.908, 22.582], [9.151, 6.154, 20.559], [2.645, 6.15, 22.164], [3.898, 9.656, 20.583], [0.103, 0.435, 18.941], [6.69, 4.604, 16.508], [1.498, 7.9, 22.583], [7.821, 1.085, 18.736], [1.498, 4.4, 22.582], [3.941, 7.902, 22.54], [0.066, 0.9, 21.047], [-0.399, 5.52, 16.803], [1.278, 9.263, 18.123], [0.066, 4.4, 21.044], [5.039, 1.378, 18.735], [1.497, 0.9, 22.587], [2.925, 1.415, 14.737], [7.903, 6.154, 22.147], [1.13, 3.829, 17.246], [9.703, 7.073, 14.692], [9.196, 4.402, 22.515], [2.46, 7.862, 18.759], [9.193, 0.905, 22.515], [3.941, 4.404, 22.54], [-0.18, 8.023, 18.734], [3.899, 2.657, 20.583], [4.862, 3.373, 16.852], [4.714, 8.531, 16.159], [6.022, 1.149, 17.02], [7.825, 8.001, 18.712], [1.18, 2.649, 20.768], [3.74, 6.392, 18.57], [0.065, 7.901, 21.044], [7.902, 9.654, 22.147], [6.434, 5.401, 13.015], [6.425, 6.156, 20.768], [7.61, 6.499, 16.769], [7.805, 4.592, 18.419], [6.756, 7.905, 22.581], [5.31, 4.406, 21.065], [9.151, 9.655, 20.559], [7.33, 2.7, 16.842], [-0.6, 9.971, 16.775], [6.955, 9.859, 17.089], [5.1, 8.895, 11.75], [3.892, 1.106, 12.985], [4.102, 2.906, 18.517], [5.543, 4.624, 14.63], [-0.396, 2.416, 16.842], [2.419, 2.642, 18.121], [2.563, 3.337, 15.273], [4.679, 10.027, 13.067], [7.073, 7.043, 13.646], [-0.492, 0.931, 15.801], [8.602, 7.833, 13.616], [4.353, 0.922, 15.939]]}, "run_times": ["melt and quench of 2 cells with the learned potential PET-MAD, 64 runs (156 atoms): 2,518 to 5,607 s each on 4 vCPUs (AMD EPYC, Intel Xeon).", "r²SCAN relaxation, 128 runs (156 atoms): 89 to 1,239 s each on 16 vCPUs (AMD EPYC, Intel Xeon).", "HSE06 single point, 3 runs (156 atoms): 444 to 1,556 s each on 16 vCPUs (AMD EPYC, Intel Xeon)."]}